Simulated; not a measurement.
{"formula": "PrP3O9", "space_group": "C222_1", "property": "surface energy and band edges", "of": {"face": "(0 0 1)", "terminations": ["O, with 2 O (out of PO3) at 0.94 Å, PrP at 1.23 Å, PO2 (out of PO3) at 1.55 Å and O at 2.45 Å beneath it as cut", "O (out of PO3), with PO (out of PO3) at 0.60 Å, O at 2.11 Å, O at 2.73 Å, PO3 at 3.64 Å, PrP at 3.95 Å, PO3 at 4.26 Å and O at 5.18 Å beneath it as cut"]}, "method": {"name": "r²SCAN on a slab", "program": "our DFT code"}, "notes": ["The cut isn't flat, but goes round some atoms.", "The cut breaks 8.3 Pr–O (2.41 to 2.48 Å) and 2.1 P–O (1.61 Å) bonds per nm², for the two new faces together.", "The slab's two sides differ, so its energy and stress are their means, and any pair of numbers is in the order of the terminations.", "The slab is bare and stoichiometric. A learned potential (PET-OMat) chose its cut and starting positions, from which r²SCAN relaxed it, with its middle held.", "The remaining notes are on the crystal's structure and ground state.", "Pr is calculated as trivalent, with its 4f electrons held in the core, so their moment and levels are left out. Its PAW file is pslibrary's, regenerated with an added f projector that was set by agreement with VASP.", "Pr's filled 4f level can really lie above the anions' bands, and narrow the gap greatly.", "The gap in r²SCAN is usually too narrow, unless a real 4f level lies inside it."], "caution": "Some of these results are doubtful; see the notes after them.", "values": {"mean_surface_energy_J_per_m2": null, "ionisation_energy_eV": null, "electron_affinity_eV": null}, "structure": {"cell": {"a": 8.601, "b": 11.269, "c": 7.361}, "sites": [["Pr", "4a", 0.1241, 0, 0], ["P", "4a", 0.7482, 0, 0], ["P", "8c", 0.009, 0.3259, 0.5475], ["O", "4b", 0, 0.6233, 0.25], ["O", "8c", 0.0213, 0.1968, 0.9583], ["O", "8c", 0.1387, 0.3914, 0.0421], ["O", "8c", 0.1527, 0.3731, 0.4631], ["O", "8c", 0.1539, 0.0196, 0.3333]], "relaxed_in": "r²SCAN", "starting_structure": "a measured one from the Crystallography Open Database", "slab": {"atoms": 52, "thickness_A": 14.7, "surface_cell": {"a": 7.09, "b": 7.09, "gamma": 105.3}}}, "ground_state": {"method": "r²SCAN", "program": "our DFT code", "energy_above_hull_meV_per_atom": 0, "magnetic_order_without_4f_moments": "none"}, "notes_on_the_results": {"notes": ["More than 3.5 Å below the face, neighbouring atoms move 0.7 Å against each other as the slab relaxes, so it may no longer be a piece of this crystal. So its figures are unreliable, and none is given as a value.", "The remaining notes are on the crystal's structure and ground state.", "Learned potentials relaxed some other structures of this formula and put them higher, and DFT didn't calculate them, so one may still be lower."], "on_the_method": {"known_error": "None applies, since it gives no value."}}, "run_times": {"this_property": ["The learned potential PET-OMat, first guess at the structure, which DFT may not use (26 atoms): 14 s on 4 vCPUs (Intel Xeon).", "The learned potential PET-OMat, screening and relaxations of candidate slabs, 4 runs: from 7.5 min (at most 200 atoms, 1 face) to 14 min (at most 128 atoms, 12 faces) on 16 vCPUs (AMD EPYC), summing to 39 min.", "Our DFT code, r²SCAN relaxation in a fixed cell, 7 runs (cell with vacuum): from 31 s (52 atoms, 6 k-points, 7 steps) to 5.7 min (156 atoms, 6 k-points, 16 steps) on 16 vCPUs (AMD EPYC), summing to 13 min.", "Our DFT code, r²SCAN single point, 13 runs: from 17 s (52 atoms, 9 k-points, cell with vacuum) to 8.4 min (156 atoms, 32 k-points, cell with vacuum) on 16 vCPUs (AMD EPYC), summing to 18 min.", "Our DFT code, r²SCAN single point, 5 runs: from 18 s (26 atoms, 36 k-points) to 38 s (52 atoms, 4 k-points, cell with vacuum) on 4 vCPUs (AMD EPYC), summing to 2.2 min.", "Our DFT code, r²SCAN single point with band energies, 3 runs (cell with vacuum): from 41 s (78 atoms, 9 k-points, bands at 16 k-points) to 3.7 min (156 atoms, 6 k-points, bands at 17 k-points) on 16 vCPUs (AMD EPYC), summing to 5.3 min.", "Our DFT code, r²SCAN single point with band energies (26 atoms, 3×3×3 k-mesh, bands at 1 k-point): 14 s on 4 vCPUs (AMD EPYC).", "Our DFT code, HSE06 single point with band energies (26 atoms, 3×3×3 k-mesh, bands at 4 k-points): 2.1 min on 16 vCPUs (AMD EPYC).", "Our DFT code, HSE06 single point, 3 runs (cell with vacuum): from 10 min (52 atoms, 4 k-points) to 23 min (104 atoms, 2 k-points) on 16 vCPUs (AMD EPYC), summing to 46 min.", "Together these used 33 vCPU-hours.", "These runs were for 4 cuts of its faces together."]}}